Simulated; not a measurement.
{"material": "amorphous SiO₂/largely crystalline HfO₂ with an oxide layer of 75% Y and 25% Ta", "family": "dipole layers between amorphous silica and largely crystalline hafnia", "design": {"dopant": "Y", "codopant": "Ta", "share": 25}, "added_cations_1e14_per_cm2": {"Ta": 1.81, "Y": 5.44}, "method": "Learned potentials made this structure. NEP89 quenched the two films, and PET-MAD relaxed them, and then, with every mass set to 25 u, melted the middle of the stack at 5000 K, held it at 3200 K for 4.5 ps, cooled it to 1400 K in 9 ps and then to 100 K, and relaxed it. r²SCAN at 500 eV (PAW, Γ point, dipole correction) then relaxed it for up to 12 steps, towards 0.12 eV/Å. Atoms tagged 0 stayed where the potentials put them, and those tagged 2 moved as one body. The undoped stacks' and crystalline oxides' values were calculated beforehand in the DFT code, with the same PAW files. A threshold shift is the vacuum step of a blank, which is the same stack with a layer of HfO₂, less this stack's.", "check_against_measurements": "This method missed its check: for six elements, differences between mean shifts were 0.32 V off, where 0.25 was allowed and predicting no change gives 0.44. That supports a large change's direction, and not its size. The other quantities are unchecked. Measured with Y alone, in other stacks: −0.14 V for 0.1 nm of its oxide, and −0.22 V for 0.7 nm (Zheng et al., IEEE Transactions on Electron Devices, 2022).", "limits": "There is no silicon channel, gate metal or fixed charge, and the layer was put at the interface by hand. The potentials have no explicit long-range electrostatics. PET-MAD's energies favour large dipoles more than r²SCAN's do, so it probably exaggerates differences between layers. The slab's free faces can set its gap. The melt's height is fixed by an assumed volume for each oxide, which the added thickness mostly repeats.", "note": "This is one small glass. Its step scatters from glass to glass by 0.6 to 1.2 V, depending on the layer, so only the mean of many is a prediction. A state's shares are as the DFT code divides it among the atoms, and another division would give other shares.", "zero_of_the_shifts": "The blank only adds HfO₂ to HfO₂, which should shift nothing, yet its vacuum step lies 0.26 ± 0.05 V from that of the stack with no layer, for an unknown cause. So the zero of these shifts is unsure by about that much, and those from the blank were mostly more negative than the measured ones. This layer's mean shift is negative from the blank and positive from the stack with no layer, so the calculation doesn't show which way it moves a threshold.", "threshold_shift_of_all_cells_V": {"mean": -0.205, "standard_error": 0.072, "cells": 128, "mean_from_the_stack_with_no_layer": 0.06}, "r2SCAN": {"vacuum_step_hafnia_less_silica_eV": -1.603, "slab_gap_eV": 3.976, "highest_filled_state_shares": {"O": 0.95, "Si": 0.0, "Hf": 0.03, "Y": 0.02, "Ta": 0.0}, "lowest_empty_state_shares": {"O": 0.4, "Si": 0.0, "Hf": 0.6, "Y": 0.0, "Ta": 0.0}, "threshold_shift_V": 0.627, "largest_force_left_eV_per_angstrom": 0.061, "dopants": {"Ta": {"effective_coordination_number": 4.55, "oxygen_bond_angstrom": 1.914, "share_of_its_oxygens_on_Si": 0.0, "share_of_its_oxygens_on_Hf": 0.56}, "Y": {"effective_coordination_number": 5.34, "oxygen_bond_angstrom": 2.276, "share_of_its_oxygens_on_Si": 0.34, "share_of_its_oxygens_on_Hf": 0.59}}, "Si_O_Si_bridges": 43, "oxygens_on_one_Si": 10, "O_O_bonds": 0}, "structure_from_the_learned_potentials": {"cell_angstrom": [10.5, 10.5, 30.0], "elements": "O O O O O O Si O Si Si Si O O O O O Si Si Si O O O O O O Si Si Si O O O Si O O O O Si O O O O Si O O O O Si Si O O Si Si O O Si O O O O O Si Si Si Si O O O Si O O O Si O O Hf O O Hf O Hf O O O Hf O Hf O O O O Hf O Hf Hf Hf Hf O O O O O O Hf O O O Hf O Hf O O O O Hf O O Hf Hf O O O Hf O O Hf O Hf O O O Hf Hf O O O Hf Hf O O O O Hf O O Y Y Y Ta O O O O O O O Y Y O O Y Ta O O O O O", "tags": "1011100110110100010100100110001000010111100100001000111100111110010101012111221222212211122121112112112221111211222212122112211221112212211122211111111111111111111111", "positions_angstrom": [[8.026, 2.63, 10.083], [5.072, 6.774, 6.723], [6.471, 4.64, 9.399], [7.821, 4.628, 11.705], [0.248, 8.425, 12.266], [7.881, 7.636, 6.386], [1.552, 8.604, 6.728], [5.322, 6.691, 10.385], [4.93, 5.256, 9.699], [4.148, 9.952, 6.56], [7.41, 10.196, 11.524], [4.107, 4.426, 10.8], [2.979, 3.093, 6.63], [2.61, 2.501, 11.754], [3.766, 5.393, 8.452], [9.77, 1.144, 8.817], [4.413, 2.364, 6.861], [0.007, 1.211, 19.925], [8.202, 1.289, 9.221], [4.372, 6.246, 14.016], [1.189, 4.68, 8.212], [5.832, 3.13, 6.553], [1.163, 0.454, 12.366], [2.469, 7.542, 7.592], [9.342, 5.638, 5.664], [0.801, 6.977, 11.743], [2.796, 0.914, 12.008], [9.357, 4.074, 6.111], [6.7, 7.83, 8.577], [0.802, 9.751, 7.592], [0.988, 6.604, 10.177], [0.252, 5.694, 9.073], [4.373, 0.968, 6.013], [9.897, 6.681, 8.072], [2.63, 5.498, 6.13], [8.087, 6.923, 10.67], [3.447, 0.871, 9.014], [6.632, 0.657, 12.489], [0.515, 9.829, 10.143], [4.896, 3.346, 13.027], [7.722, 6.569, 13.374], [7.42, 2.819, 6.833], [1.883, 1.278, 8.831], [2.557, 4.619, 13.053], [0.444, 3.66, 6.023], [4.423, 2.023, 8.45], [1.805, 4.212, 6.755], [0.62, 0.262, 8.831], [6.581, 8.806, 11.287], [3.784, 10.035, 8.153], [9.432, 7.019, 6.532], [6.34, 7.835, 7.0], [3.552, 0.617, 13.371], [9.502, 4.814, 9.76], [6.665, 7.604, 10.202], [2.253, 6.992, 12.416], [8.34, 2.939, 5.425], [7.462, 1.465, 7.766], [2.029, 1.133, 16.957], [3.504, 0.419, 10.603], [3.582, 3.722, 12.175], [8.473, 6.116, 12.065], [2.786, 6.098, 13.668], [3.541, 6.37, 7.178], [8.438, 3.956, 7.509], [7.526, 0.067, 9.938], [2.795, 9.296, 5.855], [7.972, 4.24, 10.091], [5.598, 9.187, 6.435], [9.019, 10.244, 11.985], [0.24, 7.899, 5.989], [0.069, 9.914, 11.685], [7.772, 3.071, 22.557], [0.006, 2.724, 19.378], [2.252, 6.649, 20.509], [8.577, 4.884, 20.893], [7.772, 10.072, 22.557], [3.934, 1.318, 23.054], [1.002, 5.136, 20.365], [1.268, 6.567, 24.149], [7.816, 1.32, 24.514], [10.3, 6.569, 22.755], [10.299, 3.068, 22.757], [7.45, 10.078, 20.48], [2.563, 4.817, 24.525], [1.269, 3.067, 24.15], [8.496, 9.72, 18.773], [9.488, 5.834, 15.774], [4.727, 1.768, 17.153], [7.816, 4.819, 24.512], [6.523, 3.066, 24.144], [5.793, 3.409, 19.404], [9.186, 4.818, 23.041], [1.793, 3.36, 20.535], [4.528, 4.852, 19.059], [5.173, 1.481, 19.305], [0.122, 1.317, 24.57], [3.415, 8.885, 16.102], [5.887, 10.092, 18.958], [5.376, 1.316, 24.575], [5.751, 8.192, 17.348], [8.052, 4.102, 17.615], [1.269, 10.066, 24.15], [0.122, 4.818, 24.571], [2.522, 6.57, 22.568], [6.576, 1.349, 20.703], [8.019, 6.043, 16.935], [8.964, 8.314, 20.895], [4.956, 8.234, 19.226], [10.298, 10.067, 22.758], [9.122, 1.045, 20.766], [3.556, 4.844, 20.865], [5.047, 10.067, 22.762], [6.522, 6.566, 24.143], [2.563, 1.32, 24.526], [5.375, 8.316, 24.575], [7.709, 6.623, 20.472], [9.186, 1.318, 23.042], [2.679, 2.865, 15.185], [2.521, 3.072, 22.566], [7.773, 6.571, 22.556], [9.977, 8.412, 18.966], [3.814, 1.029, 20.749], [2.564, 8.319, 24.523], [3.935, 8.317, 23.052], [3.63, 8.362, 20.944], [7.185, 9.694, 17.152], [5.376, 4.817, 24.574], [7.815, 8.318, 24.511], [3.466, 6.729, 18.829], [2.329, 10.041, 20.462], [7.953, 2.412, 16.367], [0.121, 8.316, 24.572], [5.047, 3.067, 22.762], [8.835, 6.754, 18.783], [6.523, 10.066, 24.144], [9.186, 8.317, 23.041], [6.012, 6.212, 19.333], [6.392, 8.325, 20.667], [6.972, 0.475, 15.687], [5.047, 6.566, 22.76], [3.934, 4.817, 23.053], [2.521, 10.073, 22.567], [1.086, 8.249, 20.302], [6.277, 4.991, 13.902], [10.48, 7.617, 15.341], [1.017, 1.384, 14.823], [2.061, 9.653, 16.978], [3.948, 4.62, 17.102], [8.543, 8.289, 16.563], [3.225, 9.645, 18.699], [6.318, 5.914, 15.919], [2.987, 3.084, 18.948], [2.02, 6.548, 15.021], [0.89, 9.79, 15.423], [8.015, 3.049, 19.753], [5.546, 1.42, 14.09], [9.723, 2.047, 15.645], [0.873, 8.162, 17.47], [4.284, 6.793, 16.156], [3.222, 2.765, 16.92], [1.254, 1.32, 20.982], [0.547, 10.418, 19.091], [6.773, 3.125, 14.943], [10.101, 6.034, 12.318], [7.46, 1.487, 18.106]]}, "structure_after_r2SCAN": {"cell_angstrom": [10.5, 10.5, 30.0], "elements": "O O O O O O Si O Si Si Si O O O O O Si Si Si O O O O O O Si Si Si O O O Si O O O O Si O O O O Si O O O O Si Si O O Si Si O O Si O O O O O Si Si Si Si O O O Si O O O Si O O Hf O O Hf O Hf O O O Hf O Hf O O O O Hf O Hf Hf Hf Hf O O O O O O Hf O O O Hf O Hf O O O O Hf O O Hf Hf O O O Hf O O Hf O Hf O O O Hf Hf O O O Hf Hf O O O O Hf O O Y Y Y Ta O O O O O O O Y Y O O Y Ta O O O O O", "tags": "1011100110110100010100100110001000010111100100001000111100111110010101012111221222212211122121112112112221111211222212122112211221112212211122211111111111111111111111", "positions_angstrom": [[8.031, 2.621, 10.089], [5.072, 6.774, 6.723], [6.505, 4.634, 9.354], [7.847, 4.62, 11.676], [0.284, 8.386, 12.246], [7.881, 7.636, 6.386], [1.552, 8.604, 6.728], [5.343, 6.645, 10.381], [4.955, 5.224, 9.67], [4.148, 9.952, 6.56], [7.42, 10.157, 11.491], [4.177, 4.324, 10.743], [2.979, 3.093, 6.63], [2.653, 2.414, 11.708], [3.766, 5.393, 8.452], [9.77, 1.144, 8.817], [4.413, 2.364, 6.861], [0.18, 0.954, 19.76], [8.202, 1.289, 9.221], [4.472, 6.11, 13.899], [1.189, 4.68, 8.212], [5.832, 3.13, 6.553], [1.177, 0.398, 12.322], [2.469, 7.542, 7.592], [9.342, 5.638, 5.664], [0.842, 6.944, 11.727], [2.82, 0.831, 11.972], [9.357, 4.074, 6.111], [6.7, 7.83, 8.577], [0.802, 9.751, 7.592], [1.014, 6.597, 10.16], [0.252, 5.694, 9.073], [4.373, 0.968, 6.013], [9.897, 6.681, 8.072], [2.63, 5.498, 6.13], [8.112, 6.912, 10.651], [3.447, 0.871, 9.014], [6.63, 0.63, 12.426], [0.51, 9.795, 10.116], [4.932, 3.227, 12.984], [7.756, 6.533, 13.359], [7.42, 2.819, 6.833], [1.883, 1.278, 8.831], [2.606, 4.552, 12.939], [0.444, 3.66, 6.023], [4.423, 2.023, 8.45], [1.805, 4.212, 6.755], [0.62, 0.262, 8.831], [6.582, 8.775, 11.27], [3.784, 10.035, 8.153], [9.432, 7.019, 6.532], [6.34, 7.835, 7.0], [3.539, 0.507, 13.346], [9.518, 4.802, 9.749], [6.674, 7.573, 10.192], [2.294, 6.957, 12.403], [8.34, 2.939, 5.425], [7.462, 1.465, 7.766], [2.205, 0.89, 16.824], [3.522, 0.344, 10.574], [3.641, 3.625, 12.114], [8.504, 6.108, 12.045], [2.877, 6.002, 13.59], [3.541, 6.37, 7.178], [8.438, 3.956, 7.509], [7.55, 0.04, 9.913], [2.795, 9.296, 5.855], [7.992, 4.231, 10.061], [5.598, 9.187, 6.435], [9.025, 10.184, 11.963], [0.24, 7.899, 5.989], [0.071, 9.866, 11.656], [7.926, 2.807, 22.388], [0.192, 2.466, 19.214], [2.429, 6.383, 20.337], [8.739, 4.629, 20.72], [7.925, 9.808, 22.388], [4.087, 1.053, 22.885], [1.188, 4.867, 20.202], [1.422, 6.302, 23.98], [7.97, 1.055, 24.345], [10.454, 6.304, 22.586], [10.453, 2.804, 22.588], [7.614, 9.83, 20.306], [2.717, 4.553, 24.356], [1.422, 2.802, 23.98], [8.648, 9.43, 18.602], [9.609, 5.593, 15.603], [4.904, 1.553, 16.937], [7.969, 4.554, 24.343], [6.677, 2.802, 23.975], [5.98, 3.156, 19.214], [9.339, 4.553, 22.872], [1.967, 3.091, 20.374], [4.715, 4.598, 18.904], [5.34, 1.235, 19.135], [0.276, 1.052, 24.401], [3.573, 8.701, 15.936], [6.049, 9.853, 18.794], [5.53, 1.052, 24.406], [5.899, 7.962, 17.192], [8.205, 3.849, 17.454], [1.423, 9.802, 23.981], [0.275, 4.554, 24.402], [2.676, 6.306, 22.399], [6.738, 1.103, 20.528], [8.159, 5.792, 16.781], [9.132, 8.052, 20.734], [5.123, 7.992, 19.073], [10.452, 9.802, 22.589], [9.294, 0.779, 20.593], [3.734, 4.58, 20.704], [5.2, 9.802, 22.593], [6.676, 6.301, 23.974], [2.717, 1.056, 24.357], [5.529, 8.051, 24.406], [7.88, 6.366, 20.301], [9.34, 1.053, 22.873], [2.775, 2.712, 15.08], [2.674, 2.807, 22.397], [7.927, 6.306, 22.388], [10.148, 8.153, 18.82], [3.98, 0.764, 20.581], [2.717, 8.055, 24.354], [4.089, 8.052, 22.883], [3.795, 8.097, 20.783], [7.334, 9.46, 16.979], [5.529, 4.552, 24.406], [7.969, 8.054, 24.342], [3.644, 6.474, 18.664], [2.492, 9.776, 20.297], [8.09, 2.164, 16.198], [0.275, 8.051, 24.402], [5.2, 2.802, 22.593], [8.988, 6.512, 18.604], [6.676, 9.801, 23.975], [9.34, 8.052, 22.872], [6.184, 5.96, 19.178], [6.56, 8.077, 20.504], [7.101, 0.26, 15.528], [5.201, 6.302, 22.591], [4.087, 4.552, 22.884], [2.674, 9.808, 22.398], [1.255, 7.974, 20.144], [6.38, 4.822, 13.799], [10.567, 7.41, 15.186], [1.175, 1.189, 14.702], [2.195, 9.415, 16.815], [4.101, 4.377, 16.976], [8.667, 8.05, 16.369], [3.383, 9.376, 18.542], [6.417, 5.664, 15.825], [3.186, 2.799, 18.811], [2.139, 6.377, 14.971], [1.013, 9.573, 15.288], [8.193, 2.795, 19.559], [5.577, 1.289, 14.082], [9.859, 1.816, 15.49], [1.01, 7.917, 17.308], [4.399, 6.582, 16.057], [3.37, 2.54, 16.788], [1.415, 1.051, 20.83], [0.707, 10.152, 18.93], [6.905, 2.943, 14.811], [10.136, 6.009, 12.302], [7.646, 1.214, 17.942]]}, "run_times": ["melt and quench of 2 cells with the learned potential PET-MAD, 64 runs (166 atoms): 3,038 to 5,411 s each on 4 vCPUs (AMD EPYC).", "r²SCAN relaxation, 128 runs (166 atoms): 117 to 782 s each on 16 vCPUs (AMD EPYC, Intel Xeon).", "HSE06 single point, 4 runs (166 atoms): 373 to 841 s each on 16 vCPUs (AMD EPYC, Intel Xeon)."]}